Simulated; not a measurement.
{"formula": "MgSb2F8", "space_group": "C2/m", "property": "orbital make-up of the electronic states", "method": {"name": "r²SCAN+rVV10, with Löwdin's projections of the states", "program": "our DFT code", "known_error": "In our tests on 61 crystals, our DFT code and VASP agreed within 0.05 eV on a centre and 1 point on a share nine times in ten, but another choice of orbitals often changes a share by 10 to 60% of itself, and typically moves a centre by 0.1 eV, or by 0.3 for an early metal's d and 0.7 for a metal's p."}, "notes": ["Our DFT code projects the states on free atoms' orbitals, made orthogonal by Löwdin's method, and our own script averages over energy, so counts and shares are approximate.", "A shell's centre is the mean energy of the middle 80% of its filled states, over all its element's atoms, and its marks are the means around their 10% and 90% points. Its count includes its share of the bonds, so a formally empty shell has one too.", "What a shell has below the lowest energy that is counted, as in the 2s bands of N, O and F, is left out, so its count can be short.", "Energies are from the valence-band top, and states are counted down to −12 eV, or −17 for Sb 5s. A shell may have gaps between its marks, so its centre is a mean and needn't be a level. Weight in a distant band can pull a mark far out, and the centre too.", "The shares of the highest filled and the lowest empty state are means over any states that are degenerate with them. Those within 0.3 eV can differ, since a flatter band nearby can outweigh that state.", "The rest of the states lies in shells that aren't named, such as most elements' outer s, or in no orbital, as between the atoms. Most metals' empty p shells aren't projected on, so their neighbours' counts and shares take in part of that weight.", "These states are calculated without spin–orbit coupling, which would split Sb 5p.", "The remaining notes are on the crystal's structure and ground state.", "The gap of a halide in r²SCAN+rVV10 is typically 25 to 35% too narrow, by our tests."], "values": {"filled_shells": {"Sb 5s": {"electrons_per_atom": 1.7, "centre_eV": -5.32, "lower_mark_eV": -8.9, "upper_mark_eV": -0.3}, "Sb 5p": {"electrons_per_atom": 1.1, "centre_eV": -4.45, "lower_mark_eV": -6.0, "upper_mark_eV": -0.7}, "F 2p": {"electrons_per_atom": 5.7, "centre_eV": -3.78, "lower_mark_eV": -6.1, "upper_mark_eV": -2.1}}, "shares_within_0.3_eV_of_the_valence_band_top_percent": {"F 2p": 52, "Sb 5s": 35, "Sb 5p": 10, "the rest": 2}, "shares_within_0.3_eV_of_the_conduction_band_bottom_percent": {"Sb 5p": 74, "F 2p": 13, "the rest": 13}, "shares_of_the_highest_filled_state_percent": {"F 2p": 53, "Sb 5s": 34, "Sb 5p": 11, "the rest": 2}, "shares_of_the_lowest_empty_state_percent": {"Sb 5p": 75, "F 2p": 10, "Sb 5s": 1, "the rest": 14}}, "structure": {"cell": {"a": 9.532, "b": 7.482, "c": 4.726, "beta": 108.58}, "sites": [["Mg", "2a", 0, 0, 0], ["Sb", "4i", 0.3019, 0, 0.5841], ["F", "4i", 0.1209, 0, 0.7491], ["F", "4i", 0.3842, 0, 0.2379], ["F", "8j", 0.1495, 0.1682, 0.2886]], "relaxed_in": "r²SCAN+rVV10", "starting_structure": "a calculated one from the Alexandria database"}, "ground_state": {"method": "r²SCAN+rVV10", "program": "our DFT code", "energy_above_hull_meV_per_atom": 90, "magnetic_order": "none"}, "run_times": {"this_property": ["Our DFT code, r²SCAN+rVV10 single point with density of states (11 atoms, 150 k-points, 1,300-point k-mesh for the density of states): 19 s on 16 vCPUs (AMD EPYC)."]}}